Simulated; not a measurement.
{"formula": "CaLa2Te4", "space_group": "I-42d", "property": "electronic permittivity and Born charges", "method": {"name": "HSE06 perturbation theory, with the ions held, on the structure from r²SCAN+rVV10", "program": "dft", "known_error": "In our tests of HSE06 on 19 crystals without moments, the electronic permittivity was typically 2% from the measured one, and at worst 35% too low."}, "notes": ["The indices and the reflectance, at normal incidence, hold well below the gap and above the vibrations, and the polarisability is by Clausius and Mossotti's relation. A single permittivity is a mean over directions, and the single index and the reflectance follow from the mean electronic permittivity. The principal indices are listed lowest first, and the birefringence is their spread.", "Tensors have x along a and y in the plane of a and b, and a Born tensor is that of the atom at its site's listed position, with a row for each direction of the field.", "The structure's stability wasn't tested in HSE06.", "The values leave out spin–orbit coupling.", "The remaining notes are on the crystal's structure and ground state.", "The gap in r²SCAN+rVV10 is typically 20 to 30% too narrow, by our tests.", "With spin–orbit coupling a gap in r²SCAN+rVV10 is usually too narrow, so it needn't be nearer the real one than the gap without."], "caution": "Some of these results are doubtful; see the notes after them.", "structure": {"cell": {"a": 9.598, "c": 9.735}, "sites": [["Ca", "4a", 0, 0, 0], ["La", "8d", 0.3739, 0.25, 0.125], ["Te", "16e", 0.0738, 0.1798, 0.3021]], "relaxed_in": "r²SCAN+rVV10", "starting_structure": "a calculated one from the Materials Project"}, "values": {"electronic_permittivity": 9.28, "refractive_index": 3.05, "principal_refractive_indices": [3.039, 3.039, 3.062], "birefringence": 0.023, "reflectance_below_the_gap": 0.256, "electronic_polarisability_Å3_per_formula_unit": 39.3, "electronic_permittivity_tensor": [[9.24, 0, 0], [0, 9.24, 0], [0, 0, 9.38]], "born_charges_e": [{"site": "Ca", "mean": 2.71, "tensor": [[2.56, 0.08, 0], [-0.08, 2.56, 0], [0, 0, 3.01]]}, {"site": "La", "mean": 4.1, "tensor": [[4.04, 0, 0], [0, 4.35, -0.2], [0, -0.11, 3.92]]}, {"site": "Te", "mean": -2.73, "tensor": [[-3.07, 0.15, 0.29], [0.18, -2.41, -0.18], [0.44, -0.04, -2.71]]}]}, "ground_state": {"method": "r²SCAN+rVV10", "program": "dft", "energy_above_hull_meV_per_atom": 19, "magnetic_order": "none"}, "notes_on_the_results": {"notes": ["Those differ slightly, which adds to the error of any difference between the runs, and can by itself fail a check.", "The field's first k-mesh was too coarse, so HSE06's response is from a finer one."]}, "run_times": {"this_property": ["HSE06 single point (14 atoms, 16 k-points): 30 s on 16 vCPUs (AMD EPYC).", "HSE06 DFPT permittivity and Born charges with their ground state (14 atoms, 16 k-points): 13 min on 32 vCPUs (AMD EPYC).", "r²SCAN DFPT permittivity and Born charges with their ground state (14 atoms, 16 k-points): 96 s on 16 vCPUs (AMD EPYC).", "r²SCAN DFPT permittivity and Born charges with their ground state (14 atoms, 32 k-points, further k-points of its own for the field's response): 73 s on 4 vCPUs (Intel Xeon Platinum 8488C).", "HSE06 DFPT permittivity and Born charges with their ground state (14 atoms, 45 k-points, further k-points of its own for the field's response): 2.6 min on 32 vCPUs (AMD EPYC).", "Together these used 8.8 vCPU-hours."]}}